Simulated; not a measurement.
{"formula": "Cu2MgSiTeSe3", "space_group": "Cm", "property": "lattice thermal conductivity", "of": {"temperature_K": 600}, "method": {"name": "the phonons' Boltzmann equation with three-phonon, four-phonon and isotope scattering, and wave-like tunnelling between branches, on forces from r²SCAN", "program": "The DFT code, phono3py 4.13 and FourPhonon 1.3, with our own scripts for the force constants", "known_error": "In our test of r²SCAN near 300 K on 7 crystals with such strongly damped phonons, it was typically a factor of 1.4 from the measured value, and mostly too low."}, "notes": ["Te and Se are ordered here on sites with like surroundings, over which a real sample may mix them at random. The conductivity is the ordered model's. Scattering by disorder is left out, so the disordered alloy's may be several times lower, above all where it mixes unlike masses.", "The conductivity is a mean over directions, for the perfect lattice as it is at 0 K, whether or not that survives to this temperature.", "The force constants were fitted to the forces in 178 randomly displaced supercells, with Born charges found by perturbation theory with r²SCAN.", "The strongest bonds set the cubic forces' share, which says little of a loosely held atom.", "The carriers' medians are weighted by the heat that each mode carries, and that of the free path needn't be the product of the other two. These medians follow whichever modes still carry the heat, so more scattering can raise them.", "Branches are counted from the lowest at each wavevector.", "The phonons' mesh has 1,458 wavevectors, and a listed mode's share of the heat is that of all its equivalent wavevectors together. The modes nearest Γ also stand for the longer waves that the mesh misses, so their shares, and those of the lowest frequencies, depend on the mesh. The four-phonon rates are sampled at random, so the lifetime and share of a mode that is scattered mostly that way can be far off.", "Tunnelling between branches is in the conductivity, and is left out of the shares of the heat and of the medians.", "The grains' walls are taken to scatter every phonon. The values by axis within one grain have the bulk crystal's tunnelling.", "An element's sites are numbered in the order in which the structure lists them.", "Wavevectors q are in the reciprocal axes of the conventional cell. After ≡ comes the shortest equivalent one.", "The values leave out spin–orbit coupling.", "The remaining notes are on the crystal's structure and ground state.", "r²SCAN puts Cu's and Ag's filled d levels too high, so such a compound's gap is typically 0.6 to 1.1 eV too narrow, and can close."], "caution": "Some of these results are doubtful; see the notes after them.", "values": {"conductivity_W_per_m_K": 1.9, "conductivity_by_axis_W_per_m_K": {"a": 1.9, "b": 2.1, "c": 1.8}, "isotopically_pure_conductivity_W_per_m_K": 2.0, "conductivity_in_100_nm_grains_W_per_m_K": 1.2, "conductivity_by_axis_within_one_100_nm_grain_W_per_m_K": {"a": 1.2, "b": 1.4, "c": 1.1}, "frequency_below_which_heat_is_carried_in_100_nm_grains_cm-1": {"50%": 37, "90%": 100}, "percent_of_heat_by_the_lowest_three_branches_in_100_nm_grains": 77, "lattice_thermal_diffusivity_mm2_per_s": 1.1, "isochoric_heat_capacity_MJ_per_m3_K": 1.74, "heat_carriers": {"median_free_path_nm": 59, "median_speed_km_per_s": 2.2, "median_lifetime_ps": 19, "percent_of_heat_capacity_that_carries_half_the_heat": 0.33}, "frequency_below_which_heat_is_carried_cm-1": {"50%": 29, "90%": 75}, "percent_of_heat_by_frequency_cm-1": {"0 to 20": 29, "20 to 40": 42, "40 to 60": 15, "60 to 80": 5, "80 to 100": 3, "100 to 120": 2, "over 120": 4}, "percent_of_heat_by_branch": {"1": 35, "2": 32, "3": 19, "4": 1, "5": 2, "6": 2, "7 to 24": 9}, "modes_that_carry_the_most_heat": [{"branch": 1, "at": "q = (1/9, 1/9, 0)", "equivalent_wavevectors": 4, "frequency_cm-1": 15, "speed_km_per_s": 2.5, "lifetime_ps": 89, "percent_of_heat": 3.0}, {"branch": 1, "at": "q = (1/9, 1/9, −1/9)", "equivalent_wavevectors": 4, "frequency_cm-1": 15, "speed_km_per_s": 2.5, "lifetime_ps": 80, "percent_of_heat": 2.6}, {"branch": 2, "at": "q = (1/9, 0, −1/9)", "equivalent_wavevectors": 2, "frequency_cm-1": 12, "speed_km_per_s": 2.2, "lifetime_ps": 150, "percent_of_heat": 2.3}, {"branch": 3, "at": "q = (0, 1/9, 0)", "equivalent_wavevectors": 2, "frequency_cm-1": 21, "speed_km_per_s": 4.5, "lifetime_ps": 44, "percent_of_heat": 2.3}, {"branch": 1, "at": "q = (0, 1/9, 0)", "equivalent_wavevectors": 2, "frequency_cm-1": 8, "speed_km_per_s": 1.8, "lifetime_ps": 260, "percent_of_heat": 2.1}, {"branch": 2, "at": "q = (1/9, 1/9, 0)", "equivalent_wavevectors": 4, "frequency_cm-1": 19, "speed_km_per_s": 2.6, "lifetime_ps": 59, "percent_of_heat": 2.1}, {"branch": 3, "at": "q = (1/9, 0, 0)", "equivalent_wavevectors": 2, "frequency_cm-1": 27, "speed_km_per_s": 4.6, "lifetime_ps": 29, "percent_of_heat": 2.1}, {"branch": 2, "at": "q = (0, 1/9, 0)", "equivalent_wavevectors": 2, "frequency_cm-1": 13, "speed_km_per_s": 2.8, "lifetime_ps": 100, "percent_of_heat": 2.0}], "heat_capacity_weighted_anharmonic_linewidth_percent_of_frequency": 5.6, "that_linewidth_without_four_phonon_scattering_percent": 3.1, "cubic_forces_at_classical_thermal_displacements_percent_of_harmonic": 30, "four_phonon_percent_of_heat_carrying_phonons_scattering": 25, "tunnelling_percent_of_conductivity": 8}, "structure": {"cell": {"a": 8.221, "b": 8.182, "c": 6.846, "beta": 125.95}, "sites": [["Cu", "4b", 0, 0.2374, 0], ["Mg", "2a", 0.4959, 0, 0.4671], ["Si", "2a", 0.9797, 0, 0.4823], ["Te", "2a", 0.3571, 0, 0.7535], ["Se", "2a", 0.885, 0, 0.7397], ["Se", "4b", 0.3611, 0.2746, 0.2292]], "relaxed_in": "r²SCAN", "starting_structure": "a calculated one from the Open Quantum Materials Database"}, "ground_state": {"method": "r²SCAN", "program": "dft", "energy_above_hull_meV_per_atom": 49, "magnetic_order": "none"}, "notes_on_the_results": {"notes": ["The conductivity would be 35% higher without four-phonon scattering, and 1% lower in the relaxation-time approximation.", "Our own correction for the longest sound waves, which phono3py's mesh samples poorly, gives 15% of the conductivity.", "Tunnelling isn't calculated again for the mean values without four-phonon scattering, with one isotope of each element and in grains, but is held at 0.15 W/(m K).", "By the fitted force constants, the lowest optical mode at Γ is 57 cm⁻¹, with 32% of its kinetic energy on Te, 31% on Cu and 27% on Se (14% on Se1 and 12% on Se2); and the lowest mode of the waves that double the cell, at the zone-boundary point q = (1, 0, 0) ≡ (0, 1, 0), is 42 cm⁻¹, moving the atoms mostly along b, with 46% of its kinetic energy on Cu, 32% on Te and 22% on Se (18% on Se1).", "At 600 K its phonons are strongly damped. Heat then also shifts their frequencies, which is left out, and can change the value by a third or more.", "A separate calculation of its harmonic spectrum, by frozen waves, found no imaginary mode at its own wavevectors."]}, "run_times": {"this_property": ["Drawing of randomly displaced supercells: 2 s on 4 vCPUs (AMD EPYC).", "r²SCAN single point, 157 runs: from 12 s (24 atoms, 12 k-points) to 2.1 min (40 atoms, 16 k-points) on 4 vCPUs, summing to 87 min.", "r²SCAN single point, 25 runs: from 7 s (32 atoms, 12 k-points) to 22 s (40 atoms, 12 k-points) on 16 vCPUs, summing to 5.2 min.", "r²SCAN DFPT permittivity and Born charges with their ground state (8 atoms, 128 k-points, 432-point k-mesh for the density and further k-points of its own for the field's response): 2.2 min on 16 vCPUs (Intel Xeon).", "phono3py and FourPhonon, phonon Boltzmann transport with three-phonon scattering and randomly sampled four-phonon processes, after a fit of force constants to given forces (8 atoms, 1,458 three-phonon q-points): 4.0 min on 16 vCPUs (Intel Xeon).", "Together these used 8.9 vCPU-hours."]}}